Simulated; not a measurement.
{"material": "amorphous La₅₄Si₄₆ oxynitride with 8% N", "family": "silicate, aluminate and oxynitride glasses", "design": {"Al": 0, "Mg": 0, "Sr": 0, "La": 54, "Y": 0, "Sc": 0, "Ta": 0, "Ti": 0, "nitrogen": 8}, "nominal_atomic_percent": {"La": 20.27, "Si": 17.27, "O": 57.46, "N": 5.0}, "method": "A learned potential (a NEP fitted to r²SCAN) cooled 16 melts of about 400 atoms from 3684 K at 7 K/ps in LAMMPS. Anions were kept from pairing in the melts, and any percentage of N in the name is of the anions. The densities and neighbours are the potential's, at 300 K, over the 16 that stayed amorphous. The mean coordination counts the anions around a cation, which lie within 3.2 Å of La and 2.1 Å of Si, or 0.1 Å more for nitrogen. The neighbours are counted in the same way. The rest are means over small cells, which the potential quenched faster. r²SCAN in the DFT code relaxed the atoms without spin, in a cell whose volume the potential had set, and HSE06 was run on the result. A gap lies between a cell's highest filled and lowest empty levels at Γ, so tail and defect states count. The formation energy is from the elements' crystals and O₂ and N₂ molecules, with no correction. The quench is many orders of magnitude faster than any real melt's, and the glass has no hydrogen or pores, so a deposited film may be denser or lighter. This composition may crystallise, unmix or lose nitrogen when it is really melted.", "check_against_measurements": {"summary": "This method's density was compared with 56 measurements on bulk silicate, aluminate and oxynitride glasses, of which 23 were new after the potential's last refit. It was 4% low on average and 11% low at worst, in the only glass with Ta, and a change between two glasses was off by 3.7% (root mean square). Only one glass had Ti, and every one with nitrogen also had Mg, Sr, Sc, Y or La. The number density is the same quantity over the known mean mass, so it has the same errors. No deposited film was compared, and nor was any gap, formation energy or coordination number.", "properties": {"density": {"bar": "met", "least_change_taken_as_resolved": "8%"}, "number density": {"bar": "met", "least_change_taken_as_resolved": "8%"}}}, "density_g_per_cm3": {"mean": 4.813, "standard_error": 0.01}, "atoms_per_nm3": {"mean": 67.554, "standard_error": 0.135}, "mean_coordination": {"mean": 5.795, "standard_error": 0.011}, "formation_energy_ev_per_atom": {"mean": -3.219, "standard_error": 0.004}, "r2scan_gap_ev": {"mean": 3.836, "standard_error": 0.138}, "hse06_gap_ev": {"mean": 4.896, "standard_error": 0.159}, "each_glass_density_g_per_cm3": [4.881, 4.859, 4.758, 4.829, 4.838, 4.809, 4.759, 4.746, 4.793, 4.817, 4.817, 4.829, 4.823, 4.77, 4.815, 4.865], "neighbours": {"La": {"O": {"number": 6.855, "distance_angstrom": 2.574}, "N": {"number": 0.468, "distance_angstrom": 2.693}}, "Si": {"O": {"number": 3.417, "distance_angstrom": 1.643}, "N": {"number": 0.583, "distance_angstrom": 1.706}}}, "small_cells": {"asked": 6, "relaxed": 6, "with_hse06": 6, "whose_relaxation_ended_early": 0, "with_crystalline_order": 0}, "run_times": ["a learned potential's quench at 7 K/ps in LAMMPS, 4 melts to a run, 4 runs (397 to 402 atoms): 3,404 to 3,783 s each on 4 vCPUs (AMD EPYC).", "a learned potential's quench of 6 small cells in LAMMPS (80 atoms): 194 s on 4 vCPUs (AMD EPYC).", "r²SCAN relaxation, 6 runs (77 to 80 atoms): 27 to 85 s each on 16 vCPUs (AMD EPYC, Intel Xeon).", "r²SCAN single point, 6 runs (77 to 80 atoms): 5 to 13 s each on 16 vCPUs (AMD EPYC, Intel Xeon).", "HSE06 single point, 6 runs (77 to 80 atoms): 13 to 40 s each on 16 vCPUs (AMD EPYC, Intel Xeon)."]}